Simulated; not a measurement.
{"formula": "Bi6WO12", "space_group": "R-3", "property": "relaxed structure and formation energy", "method": {"name": "r²SCAN", "program": "dft", "known_error": "On layered and molecular crystals in our tests, it missed measured formation enthalpies by 0.09 eV per atom on average, and without dispersion forces made volumes 4% too large. Its competing phases and elements may have used any of our builds. Put on one zero, their energies agreed within 0.13 meV per atom in nine of ten, but about one magnetic run in fifty ended in another state."}, "notes": ["A learned potential took the relaxation's first steps, and DFT finished it. No distortion of lower symmetry was looked for, except any that an order of spins or orbitals brings, so the crystal may be unstable against one.", "The values with spin–orbit coupling rest on a further run, with no atom moved. All the others leave it out. In our tests on four compounds of Pb, formation energies lay 0.12 eV per atom below measured enthalpies on average without the coupling, and 0.03 below with it.", "The hull is built from a list of measured and predicted phases of these elements, in the same method. Most of those were relaxed by a learned potential and then loosely by DFT, which in a few left the potential's cell as it was.", "In our tests the cohesive energies of 22 transition metals missed by 0.4 eV per atom on average, and a compound carries its elements' errors in proportion.", "Without spin–orbit coupling, which lowers free atoms of Tl, Pb, Bi and Po, the cohesive energy is too high.", "A label such as O1 counts that element's sites, in the structure's order.", "The formation energy is relative to rhombohedral Bi, bcc W and O₂ molecules.", "Our list of phases has no other structure of this formula, so none was compared.", "With spin–orbit coupling a gap in r²SCAN is usually too narrow, so it needn't be nearer the real one than the gap without."], "structure": {"cell": {"a": 10.446, "c": 9.353}, "sites": [["Bi", "18f", 0.0466, 0.2374, 0.6599], ["W", "3a", 0, 0, 0], ["O", "18f", 0.0409, 0.1686, 0.8835], ["O", "18f", 0.0393, 0.1994, 0.3861]], "relaxed_in": "r²SCAN", "before_relaxation": {"source": "a calculated one from the Alexandria database", "space_group": "R-3", "cell": {"a": 10.45, "c": 9.486}, "sites": [["Bi", "18f", 0.0445, 0.2425, 0.6557], ["W", "3a", 0, 0, 0], ["O", "18f", 0.037, 0.1712, 0.8842], ["O", "18f", 0.0387, 0.2071, 0.3912]]}}, "values": {"formation_energy_eV_per_atom": -1.537, "energy_above_hull_meV_per_atom": 13, "cohesive_energy_eV_per_atom": 4.47, "band_gap_eV": 2.71, "gap_is_direct": false, "least_direct_gap_eV": 2.97, "density_g_per_cm3": 9.19, "volume_Å3_per_atom": 15.51, "magnetic_order": "none", "formation_energy_with_spin_orbit_eV_per_atom": -1.389, "band_gap_with_spin_orbit_eV": 2.18, "least_direct_gap_with_spin_orbit_eV": 2.56, "dimensions_of_bonding": 1, "is_polar": false, "nearest_neighbours_Å": {"W–O": 1.93, "Bi–O": 2.16}, "neighbours": {"Bi": "7 O (3 at 2.16 to 2.20 and 4 at 2.59 to 2.94 Å)", "W": "6 O at 1.93 Å [WO₆ octahedron]", "O1": "1 W at 1.93 Å and 3 Bi (1 at 2.20, 1 at 2.89 and 1 at 2.94 Å)", "O2": "4 Bi (2 at 2.16, 1 at 2.59 and 1 at 2.70 Å, the nearest two 132° apart)"}, "shortest_distances_of_other_pairs_Å": {"Bi–Bi": 3.76, "Bi–W": 3.91}, "lowest_mixture_of_other_formulas": [{"formula": "Bi2O3", "space_group": "P2_1/c", "share_of_atoms": 0.526, "formation_energy_eV_per_atom": -1.284, "structure_is_from": "the Materials Project"}, {"formula": "Bi2WO6", "space_group": "Pca2_1", "share_of_atoms": 0.474, "formation_energy_eV_per_atom": -1.844, "structure_is_from": "the Materials Project"}], "energy_above_that_mixture_meV_per_atom": 13}, "notes_on_the_results": {"notes": ["Through its 7 O, Bi shares edges with 8 Bi and 1 W, and corners with 2 Bi and 1 W. Through its 6 O, W shares edges with 6 Bi, and corners with 6 Bi.", "The strongest bonds, judged by their lengths, form chains, and the shortest contact between those is Bi–O at 2.70 Å.", "The relaxed crystal is itself among the listed phases, one from Alexandria.", "No moments survive from a start with parallel spins.", "The band gap is indirect, from the zone-boundary point k = (0, 1, 0.5) to the zone-boundary point k = (0.5, 0, 0.5). The least direct gap lies at the zone-boundary point k = (0.5, 0.5, 0). Here k is in the reciprocal axes of the conventional cell.", "Without spin–orbit coupling, a wide gap in r²SCAN of an oxide of Bi is typically within about 10% of the measured edge of absorption."]}, "run_times": {"relaxation_and_ground_state": ["The learned potential PET-MAD, first guess at the structure, which DFT may not use (19 atoms): 14 s on 4 vCPUs (AMD EPYC).", "r²SCAN single point, 2 runs (19 atoms): 7 s (3×3×3 k-mesh) and 37 s (54 k-points, spin-polarised) on 4 vCPUs (Intel Xeon).", "r²SCAN relaxation (19 atoms, 54 k-points, 8 steps): 18 s on 4 vCPUs (AMD EPYC 9R45).", "r²SCAN relaxation (19 atoms, 144 k-points, 2 steps): 19 s on 16 vCPUs (AMD EPYC).", "r²SCAN single point with band energies, 2 runs (19 atoms, 54 k-points): 15 s (bands at 46 k-points) and 20 s (bands at 40 k-points) on 4 vCPUs.", "r²SCAN+SOC single point with band energies, 2 runs (19 atoms, 3×3×3 k-mesh): 8 s (bands at 9 k-points) and 11 s (with a search for the band edges over many further k-points) on 16 vCPUs (AMD EPYC).", "Together these used 18 vCPU-minutes."]}}